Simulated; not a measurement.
{"formula": "TiRuB", "space_group": "Pbam", "property": "Mössbauer parameters", "of": {"nucleus": "99Ru"}, "method": {"name": "r²SCAN", "program": "dft", "known_error": "In our tests its isomer shifts missed 11 measured ones by 0.06 mm/s on average, of a range of 1.9."}, "notes": ["The parameters are for atoms at rest. Velocities are for the γ ray of 89.4 keV. The coupling is eQVzz, for the excited level's tabulated quadrupole moment Q of +231 mb (Stone, IAEA, INDC(NDS)-0833, 2021). A site's number counts its element's sites in the structure's order.", "The isomer shift is against Ru metal, from the density at the nucleus by a straight line that is fitted to the measured shifts of 11 sites. Four of those are complex ions, which we calculated in salts of our own choice. We haven't compared this nucleus's calculated couplings with measured ones."], "structure": {"cell": {"a": 8.807, "b": 15.309, "c": 3.054}, "sites": [["Ti", "4g", 0.012, 0.0976, 0], ["Ti", "4g", 0.181, 0.7076, 0], ["Ti", "4g", 0.1914, 0.4928, 0], ["Ru", "4h", 0.0224, 0.5957, 0.5], ["Ru", "4h", 0.0696, 0.231, 0.5], ["Ru", "4h", 0.2181, 0.8604, 0.5], ["B", "4g", 0.108, 0.3318, 0], ["B", "4h", 0.1034, 0.9967, 0.5], ["B", "4h", 0.2131, 0.0996, 0.5]], "relaxed_in": "r²SCAN", "starting_structure": "a guess, made by putting other elements into another crystal's structure, and relaxing or resizing it with learned potentials"}, "values": {"sites": {"Ru1": {"isomer_shift_mm_per_s": -0.07, "quadrupole_coupling_mm_per_s": 0.48, "Vzz_1e21_V_per_m2": 6.19, "asymmetry": 0.6, "Vzz_axis": "along c"}, "Ru2": {"isomer_shift_mm_per_s": -0.06, "quadrupole_coupling_mm_per_s": 0.51, "Vzz_1e21_V_per_m2": 6.53, "asymmetry": 0.6, "Vzz_axis": "along c"}, "Ru3": {"isomer_shift_mm_per_s": -0.04, "quadrupole_coupling_mm_per_s": 0.57, "Vzz_1e21_V_per_m2": 7.29, "asymmetry": 0.36, "Vzz_axis": "along c"}}, "mean_isomer_shift_mm_per_s": -0.06}, "ground_state": {"method": "r²SCAN", "program": "dft", "energy_above_hull_meV_per_atom": 9, "magnetic_order": "none"}, "notes_on_the_results": {"notes": ["By Löwdin's projections, Ru1's d orbitals hold 7.26 electrons, and dxy + dx²−y² − (dxz + dyz)/2 − dz² is +0.03, with z along the axis of Vzz; Ru2's d orbitals hold 7.25 electrons, and dxy + dx²−y² − (dxz + dyz)/2 − dz² is +0.03, with z along the axis of Vzz; Ru3's d orbitals hold 7.25 electrons, and dxy + dx²−y² − (dxz + dyz)/2 − dz² is +0.03, with z along the axis of Vzz. These counts move charge from anions to cations, so they compare only between sites with like neighbours, and to about 0.03 electron. A positive imbalance makes Vzz more positive, but uneven p orbitals, which aren't counted, often outweigh it."]}, "run_times": {"this_property": ["r²SCAN single point with electric field gradients, 2 runs (36 atoms): 22 s (120 k-points) and 86 s (252 k-points) on 16 vCPUs (Intel Xeon).", "r²SCAN single point (36 atoms, 240 k-points): 50 s on 16 vCPUs (Intel Xeon).", "Together these used 42 vCPU-minutes."]}}